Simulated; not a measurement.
{"formula": "La21Fe8C12Bi7", "space_group": "Fm-3m", "property": "altermagnetism and spin splitting", "method": {"name": "r²SCAN", "program": "dft", "known_error": "Its classing of a given order agreed with a second analysis for all 137 antiferromagnets in our tests, so it is as sure as the calculated order and structure."}, "notes": ["The values leave out spin–orbit coupling.", "The remaining notes are on the crystal's structure and ground state.", "r²SCAN can give a metal moments that are too large, or that the real one lacks, and can choose the wrong order."], "caution": "The crystal's structure or ground state is in some doubt; see the notes after the results.", "values": {"is_altermagnet": false, "largest_spin_moment_within_a_sphere_μB": 2.01, "best_other_order_less_best_altermagnet_meV_per_magnetic_atom": -2.4}, "structure": {"cell": {"a": 16.647}, "sites": [["La", "4a", 0, 0, 0], ["La", "32f", 0.1389, 0.1389, 0.1389], ["La", "48i", 0.5, 0.1716, 0.1716], ["Fe", "32f", 0.3052, 0.3052, 0.3052], ["C", "48g", 0.1068, 0.25, 0.25], ["Bi", "4b", 0.5, 0.5, 0.5], ["Bi", "24e", 0.207, 0, 0]], "relaxed_in": "r²SCAN", "starting_structure": "a measured one from the Crystallography Open Database"}, "ground_state": {"method": "r²SCAN", "program": "dft", "energy_above_hull_meV_per_atom": 0, "magnetic_order": "antiferromagnetic"}, "notes_on_the_results": {"notes": ["In the calculated order, spins are opposed in 2/3 of the Fe–Fe pairs at 2.60 Å. The real crystal's pattern can be another.", "It isn't an altermagnet, since a translation takes one spin's atoms to the other's, which makes the two spins' bands the same at every k-point. Of the orders that were searched, the best altermagnet lies within 4 meV per Fe of it, which is too close to rank. The two oppose about the same shares of the near pairs of spins, so a list of orders by those shares may show them as one.", "The remaining notes are on the crystal's structure and ground state.", "In its magnetic order, a distortion shifts atoms by up to 0.02 Å, which is averaged out in the structure that is given."]}}